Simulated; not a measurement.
{"formula": "Ir3Zn7", "space_group": "C2/m", "property": "electric field gradients and quadrupole couplings", "method": {"name": "r²SCAN", "program": "dft", "known_error": "These runs use's own PAW data, which differ from the ground state's."}, "notes": ["The gradients are for atoms at rest. Vzz is the tensor's principal value of largest size. A coupling is the size of eQVzz/h, for the isotope's tabulated quadrupole moment Q (Stone, IAEA, INDC(NDS)-0833, 2021). A site's number counts its element's sites in the structure's order.", "Spin–orbit coupling is left out, which can move the gradients at and beside Ir. In our tests it moved some heavy elements' by next to nothing, and Bi's in Bi₂Se₃ by over half."], "caution": "Some of these results are doubtful; see the notes after them.", "structure": {"cell": {"a": 13.643, "b": 3.865, "c": 5.28, "beta": 101.6}, "sites": [["Ir", "2a", 0, 0, 0], ["Ir", "4i", 0.1906, 0, 0.61], ["Zn", "2c", 0, 0, 0.5], ["Zn", "4i", 0.2037, 0, 0.1162], ["Zn", "4i", 0.3925, 0, 0.696], ["Zn", "4i", 0.4021, 0, 0.1925]], "relaxed_in": "r²SCAN", "starting_structure": "a calculated one from the Alexandria database"}, "values": {"sites": {"Ir1": {"Vzz_1e21_V_per_m2": 6.14, "asymmetry": 0.41, "Vzz_axis": "at 14° to its shortest bond (to Zn)", "isotope": "191Ir", "quadrupole_coupling_size_MHz": 121, "highest_NQR_line_MHz": 62.3}, "Ir2": {"Vzz_1e21_V_per_m2": 9.86, "asymmetry": 0.01, "Vzz_axis": "at 51° to its shortest bond (to Zn)", "isotope": "191Ir", "quadrupole_coupling_size_MHz": 195, "highest_NQR_line_MHz": 97.3}, "Zn1": {"Vzz_1e21_V_per_m2": 8.33, "asymmetry": 0.46, "isotope": "67Zn", "quadrupole_coupling_size_MHz": 24.6, "highest_NQR_line_MHz": 7.09}, "Zn2": {"Vzz_1e21_V_per_m2": -3.93, "asymmetry": 0.12, "isotope": "67Zn", "quadrupole_coupling_size_MHz": 11.6, "highest_NQR_line_MHz": 3.47}, "Zn3": {"Vzz_1e21_V_per_m2": 5.69, "asymmetry": 0.05, "isotope": "67Zn", "quadrupole_coupling_size_MHz": 16.8, "highest_NQR_line_MHz": 5.03}, "Zn4": {"Vzz_1e21_V_per_m2": 8.65, "asymmetry": 0.2, "isotope": "67Zn", "quadrupole_coupling_size_MHz": 25.5, "highest_NQR_line_MHz": 7.59}}}, "ground_state": {"method": "r²SCAN", "program": "dft", "energy_above_hull_meV_per_atom": 50, "magnetic_order": "none"}, "notes_on_the_results": {"notes": ["By Löwdin's projections in the DFT code, Ir1's d orbitals hold 8.64 electrons, and dxy + dx²−y² − (dxz + dyz)/2 − dz² is +0.06, with z along the axis of Vzz; Ir2's d orbitals hold 8.60 electrons, and dxy + dx²−y² − (dxz + dyz)/2 − dz² is +0.01, with z along the axis of Vzz. These counts move charge from anions to cations, so they compare only between sites with like neighbours, and to about 0.03 electron. A positive imbalance makes Vzz more positive, but uneven p orbitals, which aren't counted, often outweigh it.", "The gradient at Ir1 and Ir2 is less sure than the known error says.", "At Zn1, Zn2, Zn3 and Zn4, a coarser mesh of k-points may change the gradient by up to a quarter, or by 0.04 × 10²¹ V/m² where it is small."]}, "run_times": {"this_property": ["r²SCAN single point with electric field gradients (10 atoms, 3,240 k-points): 66 s on 16 vCPUs (Intel Xeon).", "r²SCAN single point with electric field gradients on a coarser k-mesh as a check (10 atoms, 1,500 k-points): 78 s on 4 vCPUs (Intel Xeon).", "r²SCAN single point (10 atoms, 756 k-points): 18 s on 16 vCPUs (AMD EPYC).", "Together these used 28 vCPU-minutes."]}}